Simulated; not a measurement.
{"formula": "EuCuGa3", "space_group": "I4mm", "property": "optical response and colour of a metal", "method": {"name": "r²SCAN", "program": "dft", "known_error": "In our tests on 21 metals, its reflectance near 633 nm missed the measured one by 4 percentage points in the median, but by 19 to 28 in copper, TiN and AuAl₂, and in an earlier test by 38 in VN."}, "notes": ["The spectrum is that of independent particles, without local fields or spin–orbit coupling. The free electrons' damping isn't calculated, but taken as 0.1 eV. The transitions between bands are smeared by 0.1 eV, and their lifetimes, which would smooth peaks and dips, are left out.", "A reflectance is a flat surface's at normal incidence, and the colour is that of its mirror reflection in daylight. They and ε are means over polarisations. The film is free-standing and has that mean ε, and the sunlight is AM1.5G. The sphere is far smaller than the wavelength, and a value for a range is a mean over photon energy.", "r²SCAN puts the filled d bands of Cu too high, so any transitions from them begin too low, in a true metal by some tenths of an eV. These are the figures of the magnetic order that is given, and can change much with that order. The plasma energy and colour can be far off if the moments are false. r²SCAN misplaces the f levels of Eu, so the transitions from or to them are unreliable.", "The lowest plasmon is taken as the first energy at which ε₁ rises through zero with an ε₂ under 2, or under 5 if that zero is sharp. The strongest peak of energy loss can lie far higher. Over 8 eV ε₁ often grazes zero, so the plasmon can be many eV wide, and another zero could have counted. Its energy hasn't been tested against measurement.", "The remaining notes are on the crystal's structure and ground state.", "r²SCAN puts Eu's filled 4f levels too high, which narrows the gap of a compound of divalent Eu or closes it, and its volume can be 5% too small.", "r²SCAN can choose the wrong magnetic order in a metal."], "structure": {"cell": {"a": 4.218, "c": 10.531}, "sites": [["Eu", "2a", 0, 0, 0], ["Cu", "2a", 0, 0, 0.3734], ["Ga", "2a", 0, 0, 0.6017], ["Ga", "4b", 0, 0.5, 0.2536]], "relaxed_in": "r²SCAN", "starting_structure": "a measured one from the Crystallography Open Database"}, "values": {"unscreened_plasma_energy_of_free_electrons_eV": 4.48, "polarisation_of_plasmon_and_onset": "none, as they are those of the mean ε", "lowest_plasmon_eV": 13.39, "interband_onset_eV": null, "reflectance_percent": {"450 nm": 53, "550 nm": 58, "633 nm": 57, "650 nm": 57}, "permittivity_at_633_nm": {"ε1": -5.3, "ε2": 23}, "interband_ε2": {"0.5 eV": 114, "0.75 eV": 60, "1 eV": 29, "1.25 eV": 23, "1.5 eV": 20, "2 eV": 22, "3 eV": 13, "5 eV": 6.7}, "plasmonic_quality_−ε1/ε2_at_633_nm": 0.23, "colour_CIELAB": {"L*": 80, "a*": -1, "b*": 5, "C*": 5}, "sunlight_absorbed_by_an_opaque_piece_percent": 36, "daylight_through_a_10_nm_film_percent": 24, "width_of_hyperbolic_range_eV": 0.0, "absorption_of_a_small_sphere_in_water_um2_per_um3": {"400 to 700 nm": 16, "700 to 1350 nm": 5.7}, "mean_interband_ε2_from_800_to_2500_nm": 44}, "ground_state": {"method": "r²SCAN", "program": "dft", "energy_above_hull_meV_per_atom": 0, "magnetic_order": "antiferromagnetic"}, "notes_on_the_results": {"notes": ["With the transitions between bands, the lowest plasmon lies at 13.39 eV, where the mean ε₁ rises through zero and ε₂, with the free electrons' part, is 0.35.", "The mean ε₂ of the transitions between bands is already over 1 at 0.3 eV, the lowest energy that is looked at, so no onset is given. A clear window, in which it stays under 1 just above the plasmon, is looked for only where the plasmon lies under 5 eV.", "At 633 nm, by axis, ε is −8.1 + 29i across c and 0.17 + 10i along c. Depending on the polarisation, it reflects 65% across c and 42% along c, a contrast of 22 points by the unrounded values.", "The absorption of a small sphere of it in water has no strong, clear peak between 0.5 and 5 eV, but rises to 80 μm² per μm³ by 5 eV. The sphere's plasmon needs ε₁ near −3.5 and a small ε₂.", "From 1.95 eV to 3.40 eV, ε₁ is negative for one polarisation and positive for another. But to count as hyperbolic it has to be larger in size than ε₂ in both, and no such range is 0.05 eV wide. Within that stretch it comes nearest at 2.48 eV, where ε is −7.2 + 14i across c and 3.2 + 13i along c."]}, "run_times": {"this_property": ["r²SCAN single point with independent-particle optics (10 atoms, 576 k-points, 79 empty bands, spin-polarised): 58 min on 16 vCPUs (AMD EPYC)."]}}